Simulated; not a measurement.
{"formula": "RbLiTl2Se2", "space_group": "Pmc2_1", "property": "orbital make-up of the electronic states", "method": {"name": "r²SCAN+rVV10, with Löwdin's projections of the states", "program": "our DFT code", "known_error": "In our tests on 61 crystals, our DFT code and VASP agreed within 0.05 eV on a centre and 1 point on a share nine times in ten, but another choice of orbitals often changes a share by 10 to 60% of itself, and typically moves a centre by 0.1 eV, or by 0.3 for an early metal's d and 0.7 for a metal's p."}, "notes": ["Our DFT code projects the states on free atoms' orbitals, made orthogonal by Löwdin's method, and our own script averages over energy, so counts and shares are approximate.", "A shell's centre is the mean energy of the middle 80% of its filled states, over all its element's atoms, and its marks are the means around their 10% and 90% points. Its count includes its share of the bonds, so a formally empty shell has one too.", "Energies are from the valence-band top, and states are counted down to −17 eV. A shell may have gaps between its marks, so its centre is a mean and needn't be a level. Weight in a distant band can pull a mark far out, and the centre too.", "The shares of the highest filled and the lowest empty state are means over any states that are degenerate with them. Those within 0.3 eV can differ, since a flatter band nearby can outweigh that state.", "The rest of the states lies in shells that aren't named, such as most elements' outer s, or in no orbital, as between the atoms. Most metals' empty p shells aren't projected on, so their neighbours' counts and shares take in part of that weight.", "These states are calculated without spin–orbit coupling, which would split Rb 4p, Se 4p and Tl 6p.", "The remaining notes are on the crystal's structure and ground state.", "The gap in r²SCAN+rVV10 is typically 20 to 30% too narrow, by our tests.", "With spin–orbit coupling a gap in r²SCAN+rVV10 is usually too narrow, so it needn't be nearer the real one than the gap without."], "structure": {"cell": {"a": 4.43, "b": 10.779, "c": 7.5}, "sites": [["Rb", "2a", 0, 0.0245, 0], ["Li", "2b", 0.5, 0.2357, 0.4098], ["Tl", "2a", 0, 0.3605, 0.6619], ["Tl", "2b", 0.5, 0.3894, 0.0285], ["Se", "2a", 0, 0.2722, 0.2685], ["Se", "2b", 0.5, 0.175, 0.7308]], "relaxed_in": "r²SCAN+rVV10", "starting_structure": "a calculated one from the Alexandria database"}, "values": {"filled_shells": {"Rb 4p": {"electrons_per_atom": 6.0, "centre_eV": -10.66, "lower_mark_eV": -11.1, "upper_mark_eV": -10.4}, "Tl 6s": {"electrons_per_atom": 1.7, "centre_eV": -4.55, "lower_mark_eV": -6.1, "upper_mark_eV": -0.6}, "Tl 6p": {"electrons_per_atom": 1.2, "centre_eV": null, "lower_mark_eV": null, "upper_mark_eV": -0.7}, "Se 4p": {"electrons_per_atom": 4.9, "centre_eV": -1.29, "lower_mark_eV": -3.3, "upper_mark_eV": -0.4}}, "shares_within_0.3_eV_of_the_valence_band_top_percent": {"Se 4p": 72, "Tl 6s": 18, "Tl 6p": 7, "the rest": 4}, "shares_within_0.3_eV_of_the_conduction_band_bottom_percent": {"Tl 6p": 64, "Se 4p": 17, "Tl 6s": 3, "the rest": 16}, "shares_of_the_highest_filled_state_percent": {"Se 4p": 66, "Tl 6s": 26, "Tl 6p": 5, "the rest": 3}, "shares_of_the_lowest_empty_state_percent": {"Tl 6p": 62, "Se 4p": 10, "Tl 6s": 1, "the rest": 27}}, "ground_state": {"method": "r²SCAN+rVV10", "program": "our DFT code", "energy_above_hull_meV_per_atom": 35, "magnetic_order": "none"}, "notes_on_the_results": {"notes": ["Part of Tl 6p lies far down, among the s bands, which pull its lower mark down to −10.7 eV, and can pull its centre too, which comes out at −3.03 eV, so neither is given as a value.", "The highest energy at which Rb 4p holds most of the states is −10.43 eV, with no empty range between that and the next filled states."]}, "run_times": {"this_property": ["Our DFT code, r²SCAN+rVV10 single point with density of states (12 atoms, 72 k-points, 624-point k-mesh for the density of states): 59 s on 16 vCPUs (Intel Xeon)."]}}